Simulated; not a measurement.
{"formula": "ZrSe5", "space_group": "Cmcm", "property": "Seebeck coefficient against doping and temperature", "of": {"carriers": "holes"}, "method": {"name": "Boltzmann equation at a constant relaxation time, on r²SCAN's bands with spin–orbit coupling and without rVV10", "program": "The DFT code and BoltzTraP2 26.3.1", "known_error": "In our tests on six undoped semimetals at 300 K, it had the wrong sign in four, and missed the measured coefficients by 9 to 177 μV/K. In later tests with the DFT code on ScAs and WSi₂, whose bands overlap by over 1 eV, it had the right signs, and missed their small coefficients by up to 7 μV/K. In our tests on 18 doped crystals with gaps under 1 eV in r²SCAN, it missed 76 measured coefficients by 24 μV/K in the median, and nine in ten by under 100. Our checks add no k-points between the lines that a note describes, so a value can occasionally be off by several times what they show, above all where many bands cross near an edge, as in a supercell."}, "notes": ["Each mass is that of one parabolic band with as many holes and the same conductivity or Seebeck coefficient. Those are of the holes alone, and count the undoped crystal's own among them.", "While one sign of carrier conducts, the coefficient depends on how the relaxation time changes with energy, and not on its length. The second set of values has scattering in proportion to the density of states, which in doped crystals missed measurements by more, nearly always falling short, and sometimes had the wrong sign.", "Doping only moves the Fermi level in the static crystal's bands, which is crude at 10²¹ per cm³. Phonon drag and polarons are left out, and whether the crystal can be so doped or so heated isn't calculated."], "caution": "Some of these results are doubtful; see the notes after them.", "structure": {"cell": {"a": 3.705, "b": 13.807, "c": 12.355}, "sites": [["Zr", "4c", 0, 0.1762, 0.25], ["Se", "4c", 0, 0.8222, 0.25], ["Se", "8f", 0, 0.2825, 0.0601], ["Se", "8f", 0, 0.441, 0.6541]], "relaxed_in": "r²SCAN+rVV10", "starting_structure": "a calculated one, made by putting other elements into a structure from the Materials Project or the Crystallography Open Database and relaxing it with the learned potential PET-OMat"}, "values": {"net_doping_per_cm3": [1e+18, 1e+19, 1e+20, 1e+21], "seebeck_coefficient_microvolt_per_K": {"300 K": [186, 194, 47, null], "600 K": [-17, 89, 97, 51], "900 K": [-30, 4, 119, 68]}, "seebeck_coefficient_with_scattering_by_density_of_states_microvolt_per_K": {"300 K": [null, null, 24, null], "600 K": [28, 95, 57, -14], "900 K": [24, 42, 70, -12]}, "seebeck_coefficient_by_axis_microvolt_per_K": {"a": {"300 K": [155, 190, 46, null], "600 K": [-54, 59, 98, 41], "900 K": [-60, -26, 114, 57]}, "b": {"300 K": [230, 199, 46, null], "600 K": [71, 147, 105, 50], "900 K": [69, 95, 142, 77]}, "c": {"300 K": [null, null, 48, null], "600 K": [65, 144, 95, 66], "900 K": [36, 66, 126, 83]}}, "conductivity_over_relaxation_time_1e18_per_ohm_m_s": {"300 K": [0.59, 3.4, 21, null], "600 K": [4.1, 4.6, 19, 96], "900 K": [9.7, 9.8, 18, 91]}, "conductivity_over_relaxation_time_by_axis_1e18_per_ohm_m_s": {"a": {"300 K": [1.2, 6.3, 37, null], "600 K": [8.4, 9.0, 34, 180], "900 K": [20, 20, 33, 160]}, "b": {"300 K": [0.0065, 0.04, 0.25, null], "600 K": [0.04, 0.051, 0.23, 1.3], "900 K": [0.092, 0.097, 0.22, 1.3]}, "c": {"300 K": [null, null, 25, null], "600 K": [3.8, 4.8, 22, 110], "900 K": [9.0, 9.4, 20, 110]}}, "undoped_seebeck_coefficient_microvolt_per_K": {"300 K": -24, "600 K": -31, "900 K": -34}, "undoped_seebeck_coefficient_with_scattering_by_density_of_states_microvolt_per_K": {"300 K": -5, "600 K": 18, "900 K": 22}, "undoped_seebeck_coefficient_by_axis_microvolt_per_K": {"a": {"300 K": -67, "600 K": -68, "900 K": -64}, "b": {"300 K": 46, "600 K": 59, "900 K": 65}, "c": {"300 K": null, "600 K": 52, "900 K": 32}}, "undoped_conductivity_over_relaxation_time_1e18_per_ohm_m_s": {"300 K": 0.49, "600 K": 4.1, "900 K": 9.7}, "undoped_conductivity_over_relaxation_time_by_axis_1e18_per_ohm_m_s": {"a": {"300 K": 1.0, "600 K": 8.5, "900 K": 20}, "b": {"300 K": 0.0049, "600 K": 0.039, "900 K": 0.091}, "c": {"300 K": null, "600 K": 3.7, "900 K": 8.9}}, "undoped_carriers_of_each_sign_per_cm3": {"300 K": 6.5e+17, "600 K": 7.8e+18, "900 K": 2.4e+19}, "fermi_level_below_the_valence_band_top_eV": {"300 K": [-0.05, 0.01, 0.14, null], "600 K": [-0.06, -0.03, 0.12, 0.49], "900 K": [-0.05, -0.04, 0.09, 0.47]}, "conductivity_mass_in_electron_masses": {"300 K": [0.079, 0.084, 0.14, null], "600 K": [0.11, 0.11, 0.15, 0.29], "900 K": [0.14, 0.15, 0.17, 0.31]}, "seebeck_mass_in_electron_masses": {"300 K": [0.45, 0.43, 0.34, null], "600 K": [0.41, 0.4, 0.39, 0.85], "900 K": [0.42, 0.42, 0.44, 0.77]}, "highest_power_factor_over_relaxation_time_1e10_W_per_m_K2_s": {"300 K": 13, "600 K": 25, "900 K": 43}, "doping_at_that_power_factor_per_cm3": {"300 K": 1e+19, "600 K": 9e+20, "900 K": 7e+20}, "seebeck_coefficient_at_that_power_factor_microvolt_per_K": {"300 K": 168, "600 K": 53, "900 K": 77}, "with_a_coefficient_of_at_least_100_microvolt_per_K": {"highest_power_factor_over_relaxation_time_1e10_W_per_m_K2_s": {"600 K": 19, "900 K": 35}, "doping_at_that_power_factor_per_cm3": {"600 K": 6e+19, "900 K": 3e+20}, "seebeck_coefficient_at_that_power_factor_microvolt_per_K": {"600 K": 123, "900 K": 100}}, "gap_of_these_bands_eV": 0.14}, "ground_state": {"method": "r²SCAN+rVV10", "program": "dft", "energy_above_hull_meV_per_atom": 37, "magnetic_order": "none"}, "notes_on_the_results": {"notes": ["The undoped crystal's own electrons and holes change the coefficient by 10 μV/K or more up to 10¹⁸ per cm³ at 300 K, up to 10¹⁹ at 600 K and up to 10²⁰ at 900 K, and the second set's often at heavier doping and lower temperature too. Those values, of which some even have their sign reversed, hang on the gap, and on giving electrons and holes the same relaxation time. r²SCAN usually makes a gap too narrow. HSE06 gives these bands a gap of 0.19 eV.", "The bands have a gap of 0.14 eV, against a gap or overlap of under 0.05 eV without spin–orbit coupling. A narrow gap or an overlap can change much with the method, and these results with it.", "The sums count the calculated bands' states within 1.2 eV of the band edges, with BoltzTraP2's limit on the Fermi function's argument (fd._FD_XMAX) set to 60. For the second set, our script finds the mean squared velocity at each energy in bins of 0.005 meV, on up to eight randomly shifted k-meshes.", "BoltzTraP2 interpolated the bands from 1,922 k-points that symmetry leaves distinct, and misses further points near the edges by about 1 meV. The crystal's lattice planes lie up to 12.4 Å apart, so each k-point near a band edge was put on a line of 12 across the zone, at right angles to those planes. As a check, the sums were repeated with lines of half as many, and with a Fourier series that is smoother from one line to the next, and on a coarser mesh of the interpolated bands, each time with other random shifts. That changes the given tables of Seebeck coefficients and conductivities by 5% or less, with a coefficient's size taken as at least 86 μV/K and at most 500. Any that it changes by over 5%, or doesn't give, is null, as is an axis's coefficient wherever its conductivity is. So is any mass or power factor that rests on one, or itself changes by over 10%, or whose best doping isn't settled.", "If the real crystal has a gap, even HSE06 may leave it too narrow or closed, since the structure was relaxed without one, which can move the bonds that set it.", "The undoped values hang on the gap, and the coefficient above all on the assumption that electrons and holes have the same relaxation time. At 600 and 900 K the two sets disagree even in its sign, so the bands alone don't settle it.", "A Seebeck coefficient is also null where the Fermi level would lie over 0.5 eV beyond the gap, which wasn't calculated.", "The values without an axis are for grains of all orientations side by side. It can conduct under 5% as well along b as it does at best, so the coefficient there is of little use, and a few carriers of the other sign can set it.", "The highest power factor is sought among the dopings of 10¹⁷ to 10²¹ per cm³ that give the coefficient the carriers' own sign, and leave the Fermi level within 0.5 eV of the gap. At 600 and 900 K its coefficient is under 100 μV/K in size, so the carriers' own conduction of heat would leave a poor thermoelectric.", "The remaining notes are on the crystal's structure and ground state.", "The ground state's bands, in r²SCAN+rVV10, touch or overlap only slightly, and that functional can close a real gap."]}, "run_times": {"this_property": ["r²SCAN single point, 2 runs (12 atoms): 12 s (40 k-points) and 23 s (180 k-points) on 4 vCPUs (AMD EPYC).", "r²SCAN single point with band energies, 4 runs (12 atoms, 80 k-points): from 10 s (bands at 74 k-points) to 29 s (bands at 443 k-points) on 16 vCPUs (AMD EPYC), summing to 67 s.", "r²SCAN single point with band energies, 3 runs (12 atoms, 80 k-points): from 18 s (bands at 29 k-points) to 22 s (bands at 43 k-points) on 4 vCPUs (AMD EPYC), summing to 60 s.", "r²SCAN+SOC single point with band energies, 12 runs (12 atoms, 80 k-points): from 37 s (bands at 40 k-points) to 5.5 min (bands at 211 k-points) on 16 vCPUs, summing to 30 min.", "BoltzTraP2, band interpolation and Boltzmann transport, 4 runs (12 atoms, 10 bands): from 58 s to 2.1 min (both of those: 1,922 irreducible k-points) on 4 vCPUs (AMD EPYC), summing to 6.6 min.", "Together these used 8.9 vCPU-hours."]}}